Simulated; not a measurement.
{"formula": "La6IrO12", "space_group": "R-3", "property": "relaxed structure and formation energy", "method": {"name": "r²SCAN", "program": "dft", "known_error": "On oxides and halides in our tests, it missed measured formation enthalpies by 0.07 eV per atom and volumes by 1% on average. Its competing phases and elements may have used any of our builds. Put on one zero, their energies agreed within 0.13 meV per atom in nine of ten, but about one magnetic run in fifty ended in another state."}, "notes": ["A learned potential took the relaxation's first steps, and DFT finished it. No distortion of lower symmetry was looked for, except any that an order of spins or orbitals brings, so the crystal may be unstable against one.", "The values with spin–orbit coupling rest on a further run, with no atom moved and the spins started along c. All the others leave it out.", "The hull is built from a list of measured and predicted phases of these elements, in the same method. Most of those were relaxed by a learned potential and then loosely by DFT, which in a few left the potential's cell as it was.", "In our tests the cohesive energies of 22 transition metals missed by 0.4 eV per atom on average, and a compound carries its elements' errors in proportion.", "A label such as O1 counts that element's sites, in the structure's order.", "The formation energy is relative to double hcp La, fcc Ir and O₂ molecules.", "Our list of phases has no other structure of this formula, so none was compared.", "Its gap is called direct or indirect in the zone of the magnetic cell, which is twice as large as the crystal's primitive cell and folds its bands.", "With spin–orbit coupling a gap in r²SCAN is usually too narrow, so it needn't be nearer the real one than the gap without.", "The magnetic orders were compared without spin–orbit coupling, which is strong on Ir, and can change which is lowest.", "r²SCAN can choose the wrong magnetic order, or give one to a crystal that really has none."], "caution": "Some of these results are doubtful; see the notes after them.", "structure": {"cell": {"a": 10.308, "c": 9.927}, "sites": [["La", "18f", 0.0478, 0.2557, 0.6489], ["Ir", "3a", 0, 0, 0], ["O", "18f", 0.0375, 0.228, 0.405], ["O", "18f", 0.0421, 0.1772, 0.8941]], "relaxed_in": "r²SCAN", "before_relaxation": {"source": "a calculated one from the Alexandria database", "space_group": "R-3", "cell": {"a": 10.348, "c": 9.964}, "sites": [["La", "18f", 0.0471, 0.2552, 0.6486], ["Ir", "3a", 0, 0, 0], ["O", "18f", 0.0369, 0.2276, 0.4047], ["O", "18f", 0.041, 0.1788, 0.8935]]}}, "values": {"formation_energy_eV_per_atom": -3.132, "energy_above_hull_meV_per_atom": 0, "cohesive_energy_eV_per_atom": 6.54, "band_gap_eV": 1.16, "gap_is_direct": true, "least_direct_gap_eV": 1.16, "density_g_per_cm3": 6.64, "volume_Å3_per_atom": 16.03, "magnetic_order": "antiferromagnetic", "kind_of_order_is_decided_in_this_method": true, "net_moment_μB_per_formula_unit": 0.0, "formation_energy_with_spin_orbit_eV_per_atom": -3.138, "band_gap_with_spin_orbit_eV": 0.97, "dimensions_of_bonding": 3, "is_polar": false, "nearest_neighbours_Å": {"Ir–O": 1.96, "La–O": 2.33}, "neighbours": {"La": "7 O at 2.33 to 2.75 Å", "Ir": "6 O at 1.96 Å [IrO₆ octahedron, angles 86 to 94°]", "O1": "4 La at 2.33 to 2.43 Å", "O2": "1 Ir at 1.96 Å and 3 La (1 at 2.56, 1 at 2.63 and 1 at 2.75 Å)"}, "shortest_distances_of_other_pairs_Å": {"La–Ir": 3.76, "La–La": 3.78}, "lowest_mixture_of_other_formulas": [{"formula": "La3IrO7", "space_group": "Cmcm", "share_of_atoms": 0.579, "formation_energy_eV_per_atom": -2.859, "structure_is_from": "the Materials Project"}, {"formula": "La2O3", "space_group": "P-3m1", "share_of_atoms": 0.263, "formation_energy_eV_per_atom": -3.683, "structure_is_from": "the Materials Project"}, {"formula": "La2O2(O2)", "space_group": "C2/m", "share_of_atoms": 0.158, "formation_energy_eV_per_atom": -3.141, "structure_is_by_analogy": true}], "energy_above_that_mixture_meV_per_atom": -12}, "notes_on_the_results": {"notes": ["The lowest orders that were compared lie within 1 meV per magnetic atom of each other, so in this method the crystal would order only below about 10 K, if at all, unless other pairs of spins couple more strongly.", "Through its 7 O, La shares edges with 8 La and 1 Ir, and corners with 2 La and 1 Ir. Through its 6 O, Ir shares edges with 6 La, and corners with 6 La.", "The relaxed crystal is itself among the listed phases, one from Alexandria.", "Its band edges weren't searched for again with spin–orbit coupling, so its gap with that may be too wide.", "Without a U, the gap in r²SCAN of a compound with moments on an open d shell can be several times too narrow."]}, "run_times": {"relaxation_and_ground_state": ["The learned potential PET-MAD, first guess at the structure, which DFT may not use (19 atoms): 16 s on 4 vCPUs (AMD EPYC).", "r²SCAN single point, 3 runs (19 atoms, 54 k-points): from 6 s (light settings) to 18 s (spin-polarised) on 4 vCPUs (AMD EPYC), summing to 33 s.", "r²SCAN single point, 7 runs (spin-polarised): from 6 s (19 atoms, 4×4×4 k-mesh, light settings) to 60 s (38 atoms, 80 k-points) on 16 vCPUs (AMD EPYC), summing to 2.2 min.", "r²SCAN relaxation (19 atoms, 54 k-points, spin-polarised, 6 steps): 12 s on 16 vCPUs (AMD EPYC).", "r²SCAN single point with band energies, 3 runs (38 atoms, spin-polarised): from 16 s (12 k-points, bands at 8 k-points) to 1.7 min (80 k-points, bands at 81 k-points) on 16 vCPUs (AMD EPYC), summing to 3.5 min.", "r²SCAN+SOC single point with band energies (38 atoms, 12 k-points, bands at 8 k-points): 17 s on one H100 GPU.", "Together these used 97 vCPU-minutes and 17 s of an H100."]}}